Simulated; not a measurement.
{"series": "Responses to fields and strains: AlN with 8 X on cation sites and 8 Hf on cation sites, in a cell of 48 formula units, as a film at -3% strain", "what_changes": "the element X", "about": "These values are gathered from the members' own records, and the series may have further members that aren't given here. A pair of members is compared in the methods that have both. The methods disagree on it if two put it in opposite orders, each by more than any stated margin, and it's otherwise too close to tell if one is within that margin. Signs are counted likewise. A percentage is null where the mean size is within the margin. Agreement between methods doesn't show that they're right.", "quantities": [{"quantity": "the wurtzite phase's static permittivity along c", "methods_and_checks": ["DFT, for one domain at 0 K, from structures that the learned potential PET-MAD proposed. Each functional has its own relaxations. Against measurements, the static permittivity of stress-free cells in r²SCAN+rVV10 had errors of −35 to +15% (9 values) in AlN and its alloys."], "members": [{"member": "Mg", "r²SCAN+rVV10": 10.64, "r²SCAN": 10.6, "PBEsol": 11.31, "LDA": 11.18}, {"member": "Ca", "r²SCAN+rVV10": 11.28, "r²SCAN": 11.38, "PBEsol": 11.96, "LDA": 11.68}, {"member": "Zn", "r²SCAN+rVV10": 11.52, "r²SCAN": 11.5, "PBEsol": 12.26, "LDA": 12.1}], "agreement": {"margin": 0.05, "all methods": {"on_each_member's_sign": {"agree": 3, "disagree": 0}, "on_each_pair's_order": {"agree": 3, "disagree": 0}}, "r²SCAN against r²SCAN+rVV10": {"on_each_member's_sign": {"agree": 3, "disagree": 0}, "on_each_pair's_order": {"agree": 3, "disagree": 0}, "mean_difference": 0.0133, "mean_absolute_difference_as_percent_of_the_mean_size": 0.5, "mean_absolute_difference_in_changes_between_members_as_percent_of_their_mean_size": 15.9}, "PBEsol against r²SCAN+rVV10": {"on_each_member's_sign": {"agree": 3, "disagree": 0}, "on_each_pair's_order": {"agree": 3, "disagree": 0}, "mean_difference": 0.697, "mean_absolute_difference_as_percent_of_the_mean_size": 6.3, "mean_absolute_difference_in_changes_between_members_as_percent_of_their_mean_size": 8.0}, "LDA against r²SCAN+rVV10": {"on_each_member's_sign": {"agree": 3, "disagree": 0}, "on_each_pair's_order": {"agree": 3, "disagree": 0}, "mean_difference": 0.507, "mean_absolute_difference_as_percent_of_the_mean_size": 4.5, "mean_absolute_difference_in_changes_between_members_as_percent_of_their_mean_size": 20.5}}}, {"quantity": "the wurtzite phase's e33, in C/m²", "methods_and_checks": ["DFT, for one domain at 0 K, from structures that the learned potential PET-MAD proposed. Each functional has its own relaxations. Against measurements, the constants e of stress-free cells in r²SCAN+rVV10 had errors of −13 to +24% (14 values) in AlN and its alloys."], "members": [{"member": "Mg", "r²SCAN+rVV10": 1.51, "r²SCAN": 1.42, "PBEsol": 1.53, "LDA": 1.66}, {"member": "Ca", "r²SCAN+rVV10": 1.05, "r²SCAN": 0.97, "PBEsol": 1.1, "LDA": 1.19}, {"member": "Zn", "r²SCAN+rVV10": 1.4, "r²SCAN": 1.3, "PBEsol": 1.45, "LDA": 1.58}], "agreement": {"margin": 0.015, "all methods": {"on_each_member's_sign": {"agree": 3, "disagree": 0}, "on_each_pair's_order": {"agree": 3, "disagree": 0}}, "r²SCAN against r²SCAN+rVV10": {"on_each_member's_sign": {"agree": 3, "disagree": 0}, "on_each_pair's_order": {"agree": 3, "disagree": 0}, "mean_difference": -0.09, "mean_absolute_difference_as_percent_of_the_mean_size": 6.8, "mean_absolute_difference_in_changes_between_members_as_percent_of_their_mean_size": 4.3}, "PBEsol against r²SCAN+rVV10": {"on_each_member's_sign": {"agree": 3, "disagree": 0}, "on_each_pair's_order": {"agree": 3, "disagree": 0}, "mean_difference": 0.04, "mean_absolute_difference_as_percent_of_the_mean_size": 3.0, "mean_absolute_difference_in_changes_between_members_as_percent_of_their_mean_size": 6.5}, "LDA against r²SCAN+rVV10": {"on_each_member's_sign": {"agree": 3, "disagree": 0}, "on_each_pair's_order": {"agree": 3, "disagree": 0}, "mean_difference": 0.157, "mean_absolute_difference_as_percent_of_the_mean_size": 11.9, "mean_absolute_difference_in_changes_between_members_as_percent_of_their_mean_size": 8.7}}}, {"quantity": "the wurtzite phase's d33 with its plane clamped, in pm/V", "methods_and_checks": ["DFT, for one domain at 0 K, from structures that the learned potential PET-MAD proposed. Each functional has its own relaxations. Against measurements, the constants d of stress-free cells in r²SCAN+rVV10 had errors of −22 to +28% (9 values) in AlN and its alloys."], "members": [{"member": "Mg", "r²SCAN+rVV10": 4.86, "r²SCAN": 4.57, "PBEsol": 5.31, "LDA": 5.57}, {"member": "Ca", "r²SCAN+rVV10": 3.65, "r²SCAN": 3.37, "PBEsol": 4.04, "LDA": 4.21}, {"member": "Zn", "r²SCAN+rVV10": 4.14, "r²SCAN": 3.85, "PBEsol": 4.61, "LDA": 4.79}], "agreement": {"margin": 0.05, "all methods": {"on_each_member's_sign": {"agree": 3, "disagree": 0}, "on_each_pair's_order": {"agree": 3, "disagree": 0}}, "r²SCAN against r²SCAN+rVV10": {"on_each_member's_sign": {"agree": 3, "disagree": 0}, "on_each_pair's_order": {"agree": 3, "disagree": 0}, "mean_difference": -0.287, "mean_absolute_difference_as_percent_of_the_mean_size": 6.8, "mean_absolute_difference_in_changes_between_members_as_percent_of_their_mean_size": 0.8}, "PBEsol against r²SCAN+rVV10": {"on_each_member's_sign": {"agree": 3, "disagree": 0}, "on_each_pair's_order": {"agree": 3, "disagree": 0}, "mean_difference": 0.437, "mean_absolute_difference_as_percent_of_the_mean_size": 10.4, "mean_absolute_difference_in_changes_between_members_as_percent_of_their_mean_size": 6.6}, "LDA against r²SCAN+rVV10": {"on_each_member's_sign": {"agree": 3, "disagree": 0}, "on_each_pair's_order": {"agree": 3, "disagree": 0}, "mean_difference": 0.64, "mean_absolute_difference_as_percent_of_the_mean_size": 15.2, "mean_absolute_difference_in_changes_between_members_as_percent_of_their_mean_size": 12.4}}}, {"quantity": "the wurtzite phase's thickness coupling kt², in %", "methods_and_checks": ["DFT, for one domain at 0 K, from structures that the learned potential PET-MAD proposed. Each functional has its own relaxations. Against measurements, the coupling of stress-free cells in r²SCAN+rVV10 had errors of −4 to +94% (7 values) in AlN and its alloys."], "members": [{"member": "Mg", "r²SCAN+rVV10": 7.2, "r²SCAN": 6.5, "PBEsol": 7.5, "LDA": 8.5}, {"member": "Ca", "r²SCAN+rVV10": 3.7, "r²SCAN": 3.1, "PBEsol": 4.0, "LDA": 4.6}, {"member": "Zn", "r²SCAN+rVV10": 5.4, "r²SCAN": 4.7, "PBEsol": 5.8, "LDA": 6.6}], "agreement": {"margin": 0.15, "all methods": {"on_each_member's_sign": {"agree": 3, "disagree": 0}, "on_each_pair's_order": {"agree": 3, "disagree": 0}}, "r²SCAN against r²SCAN+rVV10": {"on_each_member's_sign": {"agree": 3, "disagree": 0}, "on_each_pair's_order": {"agree": 3, "disagree": 0}, "mean_difference": -0.667, "mean_absolute_difference_as_percent_of_the_mean_size": 12.3, "mean_absolute_difference_in_changes_between_members_as_percent_of_their_mean_size": 2.9}, "PBEsol against r²SCAN+rVV10": {"on_each_member's_sign": {"agree": 3, "disagree": 0}, "on_each_pair's_order": {"agree": 3, "disagree": 0}, "mean_difference": 0.333, "mean_absolute_difference_as_percent_of_the_mean_size": 6.1, "mean_absolute_difference_in_changes_between_members_as_percent_of_their_mean_size": 2.9}, "LDA against r²SCAN+rVV10": {"on_each_member's_sign": {"agree": 3, "disagree": 0}, "on_each_pair's_order": {"agree": 3, "disagree": 0}, "mean_difference": 1.13, "mean_absolute_difference_as_percent_of_the_mean_size": 20.9, "mean_absolute_difference_in_changes_between_members_as_percent_of_their_mean_size": 11.4}}}, {"quantity": "the wurtzite phase's C33, in GPa", "methods_and_checks": ["DFT, for one domain at 0 K, from structures that the learned potential PET-MAD proposed. Each functional has its own relaxations. Against measurements, the stiffness of stress-free cells in r²SCAN+rVV10 had errors of −16 to +14% (19 values) in AlN and its alloys."], "members": [{"member": "Mg", "r²SCAN+rVV10": 311.0, "r²SCAN": 312.0, "PBEsol": 288.0, "LDA": 299.0}, {"member": "Ca", "r²SCAN+rVV10": 289.0, "r²SCAN": 288.0, "PBEsol": 271.0, "LDA": 283.0}, {"member": "Zn", "r²SCAN+rVV10": 337.0, "r²SCAN": 336.0, "PBEsol": 314.0, "LDA": 329.0}], "agreement": {"margin": 1.5, "all methods": {"on_each_member's_sign": {"agree": 3, "disagree": 0}, "on_each_pair's_order": {"agree": 3, "disagree": 0}}, "r²SCAN against r²SCAN+rVV10": {"on_each_member's_sign": {"agree": 3, "disagree": 0}, "on_each_pair's_order": {"agree": 3, "disagree": 0}, "mean_difference": -0.333, "mean_absolute_difference_as_percent_of_the_mean_size": 0.3, "mean_absolute_difference_in_changes_between_members_as_percent_of_their_mean_size": 4.2}, "PBEsol against r²SCAN+rVV10": {"on_each_member's_sign": {"agree": 3, "disagree": 0}, "on_each_pair's_order": {"agree": 3, "disagree": 0}, "mean_difference": -21.3, "mean_absolute_difference_as_percent_of_the_mean_size": 6.8, "mean_absolute_difference_in_changes_between_members_as_percent_of_their_mean_size": 10.4}, "LDA against r²SCAN+rVV10": {"on_each_member's_sign": {"agree": 3, "disagree": 0}, "on_each_pair's_order": {"agree": 3, "disagree": 0}, "mean_difference": -8.67, "mean_absolute_difference_as_percent_of_the_mean_size": 2.8, "mean_absolute_difference_in_changes_between_members_as_percent_of_their_mean_size": 12.5}}}]}